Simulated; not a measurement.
{"formula": "PbNiO3", "space_group": "R3c", "property": "refractive index and optical absorption", "method": {"name": "r²SCAN+U by independent particles, moved to HSE06's gap, without excitons, local fields, phonons or spin–orbit coupling", "program": "dft", "known_error": "We have no test on magnets, and in our tests on 54 other crystals with direct gaps over 1.2 eV, it missed the refractive index measured below the gap by 3% on average."}, "notes": ["HSE06 can hold up moments and open a false gap in a compound that is really a metal, as many with one d electron or a mixed valence are.", "The onsets share the error of HSE06's gap. In our tests on 44 magnetic insulators of 3d metals, HSE06 missed the measured gap, mostly an edge of absorption, by 0.7 eV on average, and was usually too wide.", "The remaining notes are on the crystal's structure and ground state.", "In our tests on oxides of divalent Mn or Ni, the gap in r²SCAN with a U was mostly too narrow, by up to 1.8 eV.", "r²SCAN+U can choose the wrong magnetic order, or give one to a crystal that really has none."], "caution": "Some of these results are doubtful; see the notes after them.", "structure": {"cell": {"a": 5.381, "c": 14.159}, "sites": [["Pb", "6a", 0, 0, 0], ["Ni", "6a", 0, 0, 0.2123], ["O", "18b", 0.0507, 0.356, 0.2818]], "relaxed_in": "r²SCAN+U (U = 2.4 eV on Ni)", "starting_structure": "a calculated one from the Materials Project"}, "values": {"refractive_index_at_long_wavelengths": 2.52, "electronic_permittivity": 6.33, "refractive_index_at_589_nm": 2.82, "refractive_index_at_589_nm_by_polarisation": {"across c": 2.89, "along c": 2.65}, "birefringence_at_long_wavelengths": 0.149, "birefringence_at_589_nm": 0.241, "abbe_number": null, "onset_of_direct_absorption_at_1_per_μm_eV": 1.34, "onset_above_band_gap_eV": 0.31, "onset_of_direct_absorption_at_10_per_μm_eV": 2.46, "direct_absorption_at_589_nm_per_μm": 6.4, "efficiency_of_an_ideal_solar_cell_0.5_μm_thick_by_direct_absorption_percent": 23.0}, "ground_state": {"method": "r²SCAN+U", "program": "dft", "energy_above_hull_meV_per_atom": 0, "magnetic_order": "antiferromagnetic"}, "notes_on_the_results": {"notes": ["Every transition is moved up by 0.67 eV, which makes the least direct gap 1.19 eV, as in HSE06. The band gap in HSE06 is 1.03 eV, and without phonons nothing is absorbed between the two.", "The transition across r²SCAN+U's least direct gap, at Γ, is weak: its Kane energy 2|p|²/m is 0.10 eV, as a mean over polarisations (0.16 across c and 0.00 along c). That is summed over the 2 transitions within about 0.03 eV of the lowest. The first transition at that point whose mean Kane energy is 1 eV or more lies 0.83 eV higher.", "The polarisations' onsets lie close together: their spread, from where one reaches 1 per μm to where all do, is 0.05 eV.", "Up to 8 eV, the mean ε₂, smoothed by 0.1 eV, has peaks of 6.1 at 3.9 eV and 6.1 at 5.3 eV.", "Light of 589 nm lies above the direct gap, so the index there is the real part of a complex one, which we haven't tested and which can change fast with the wavelength. The mean index rises by 0.0075 from 656 to 486 nm, for an Abbe number of 241.6, which doesn't count, since the crystal absorbs at or near those wavelengths.", "Sunlight (AM1.5G) offers 46.6 mA/cm² above the band gap of 1.03 eV, of which a film 500 nm thick on a mirror, with no reflection at its front, absorbs 34.2 by direct transitions. With only the radiative loss of a perfect absorber with that gap, a film's efficiency would be 23.0%. That is as uncertain as the absorption near the edge.", "The shift exceeds the gap that it corrects, so the strength of the absorption near the edge is uncertain. Where that absorption is strong, the index is uncertain too, even at long wavelengths. In a magnet one shift for all transitions is crude, and those within an ion's own shell, which colour many such crystals, are missing. If p, d or f levels of Pb form a band edge, spin–orbit coupling mixes them, which can brighten a weak or forbidden transition, though not one that parity forbids."]}, "run_times": {"this_property": ["HSE06 single point (10 atoms, 4×4×4 k-mesh, spin-polarised): 18 s on 16 vCPUs (AMD EPYC).", "r²SCAN+U single point with independent-particle optics (10 atoms, 7×7×7 k-mesh, 88 bands, k·p interpolation between the k-points, spin-polarised): 76 s on 4 vCPUs (AMD EPYC).", "r²SCAN+U single point with independent-particle optics (10 atoms, 7×7×7 k-mesh, 1 k-point for the optics, 24 empty bands, spin-polarised): 62 s on 4 vCPUs (AMD EPYC).", "Together these used 14 vCPU-minutes."]}}